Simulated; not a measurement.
{"formula": "Bi2Se3", "space_group": "R-3m", "property": "quasiparticle band gap", "method": {"name": "G₀W₀ from r²SCAN, without phonons or spin–orbit coupling", "program": "dft", "known_error": "In our tests on nine simple compounds of Tl, Pb or Bi, G₀W₀ from r²SCAN was 0.7 eV too wide on average without spin–orbit coupling."}, "notes": ["Spin–orbit coupling on Bi can narrow the gap by tenths of an eV or more where its p or d states form a band edge, above all a degenerate one.", "The DFT code gives the quasiparticle levels, and our own scripts extrapolate them in plane waves and k-points and interpolate them onto a denser mesh of k-points."], "values": {"band_gap_eV": 0.85, "gap_type": "direct", "valence_top_at": "Γ", "conduction_bottom_at": "Γ", "least_direct_gap_eV": 0.85, "numerical_error_eV": 0.06, "quasiparticle_weight_at_valence_top": 0.76, "quasiparticle_weight_at_conduction_bottom": 0.79, "gap_between_the_same_states_in_r²SCAN_eV": 0.64, "gap_between_the_same_states_with_bare_exchange_eV": 4.7, "band_gap_with_spin_orbit_eV": null}, "measured": ["The measured band gap is 0.2 eV, at 1.6 K, by Landau-level spectroscopy, on a film, taken here to be of the form with space group R-3m (Orlita et al., arXiv:1504.02791, 2015).", "A measured gap includes the effects of vibrations and of spin–orbit coupling, which usually narrow it, and an optical one is lower again by the exciton's binding. Where the gap is indirect, a value that isn't said to be direct or indirect may be the lowest direct gap.", "Measured: band gap 0.3 eV (rhombohedral, single crystal).", "Measured: band gap 0.22 eV (rhombohedral tetradymite, 10 K, luminescence).", "Measured: band gap 0.27 eV (tetradymite, 298 K)."], "structure": {"cell": {"a": 4.144, "c": 29.347}, "sites": [["Bi", "6c", 0, 0, 0.3992], ["Se", "3a", 0, 0, 0], ["Se", "6c", 0, 0, 0.2145]], "relaxed_in": "r²SCAN+rVV10", "starting_structure": "a measured one from the Crystallography Open Database"}, "ground_state": {"method": "r²SCAN+rVV10", "program": "dft", "energy_above_hull_meV_per_atom": 0, "band_gap_eV": 0.62, "band_gap_with_spin_orbit_eV": 0.0, "magnetic_order": "none"}, "notes_on_the_results": {"notes": ["G₀W₀ starts from r²SCAN without rVV10, whose gap on this structure is 0.64 eV.", "On 100 k-points, with the screening and the empty bands cut off at 100 eV, G₀W₀'s gap is an unconverged 0.72 eV. Extrapolating the mesh, from 50 and 100 points, changes that by −0.01 eV. Extrapolating the basis, by runs with harder PAW files and cutoffs of up to 260 eV on a coarser mesh, and by a remainder that is fitted to higher cutoffs in small cells, changes it by +0.14 eV. The numerical error is about ±0.06 eV, mostly from the basis.", "The gap with spin–orbit coupling isn't given as a value. The coupling leaves r²SCAN with little or no gap. Adding its shifts all the same would leave 0.23 eV, which may be far out."]}, "run_times": {"this_property": ["G₀W₀@r²SCAN quasiparticle energies with their ground state, 5 runs (5 atoms): from 8 s (4 k-points, 369 bands, 100 eV screening cutoff) to 2.2 min (50 k-points, 369 bands, 100 eV screening cutoff) on 4 vCPUs (Intel Xeon), summing to 5.4 min.", "G₀W₀@r²SCAN quasiparticle energies with their ground state (5 atoms, 100 k-points, 369 bands, 100 eV screening cutoff): 5.8 min on 16 vCPUs (Intel Xeon).", "r²SCAN+rVV10 single point with band energies (5 atoms, 200 k-points, bands at 16 k-points): 11 s on 4 vCPUs (Intel Xeon).", "r²SCAN single point, 2 runs (5 atoms): 3 s (100 k-points) and 5 s (338 k-points) on 4 vCPUs (Intel Xeon).", "r²SCAN single point with band energies, 2 runs (5 atoms, 200 k-points): 5 s (bands at 7 k-points) and 8 s (bands at 104 k-points) on 4 vCPUs (Intel Xeon).", "r²SCAN+SOC single point with band energies (5 atoms, 121 k-points, with a search for the band edges): 50 s on 16 vCPUs (Intel Xeon).", "Together these used 2.1 vCPU-hours."]}}